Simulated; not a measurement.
{"formula": "La2CuAu3", "space_group": "Fmmm", "property": "orbital make-up of the electronic states", "method": {"name": "r²SCAN, with Löwdin's projections of the states", "program": "our DFT code", "known_error": "In our tests on 61 crystals, our DFT code and VASP agreed within 0.05 eV on a centre and 1 point on a share nine times in ten, but another choice of orbitals often changes a share by 10 to 60% of itself, and typically moves a centre by 0.1 eV, or by 0.3 for an early metal's d and 0.7 for a metal's p."}, "notes": ["Our DFT code projects the states on free atoms' orbitals, made orthogonal by Löwdin's method, and our own script averages over energy, so counts and shares are approximate.", "A shell's centre is the mean energy of the middle 80% of its filled states, over all its element's atoms, and its marks are the means around their 10% and 90% points. Its count includes its share of the bonds, so a formally empty shell has one too.", "Energies are from the Fermi level, and states are counted down to −12 eV, or −17 for La 5d. A shell may have gaps between its marks, so its centre is a mean and needn't be a level. Weight in a distant band can pull a mark far out, and the centre too.", "Densities of states are of both spins, and are converged to about 5%, except beside narrow peaks and in dips. Those at the Fermi level are averaged over about 0.1 eV, so beside a steep edge they take in its tail.", "The rest of the states lies in shells that aren't named, such as most elements' outer s, or in no orbital, as between the atoms. Most metals' empty p shells aren't projected on, so their neighbours' counts and shares take in part of that weight.", "The d shell of La is wide enough to take in part of the neighbours' states, so its weight in the filled states and at the Fermi level can be too high.", "The f shell of La is empty in the free atom, so its count is mixed in from other states, and its weight in the filled states and at the Fermi level depends much on the projection.", "These states are calculated without spin–orbit coupling, which would split Au 5d."], "values": {"filled_shells": {"La 5d": {"electrons_per_atom": 2.2, "centre_eV": -2.66, "lower_mark_eV": -5.9, "upper_mark_eV": -0.2}, "La 4f": {"electrons_per_atom": 0.2, "centre_eV": -2.27, "lower_mark_eV": -5.4, "upper_mark_eV": -0.1}, "Cu 3d": {"electrons_per_atom": 9.7, "centre_eV": -2.7, "lower_mark_eV": -4.1, "upper_mark_eV": -2.2}, "Au 5d": {"electrons_per_atom": 9.6, "centre_eV": -4.88, "lower_mark_eV": -5.9, "upper_mark_eV": -3.5}}, "states_at_the_fermi_level_per_eV_per_atom": 0.66, "mean_states_per_eV_per_atom_in_ranges_from_the_fermi_level": {"−1.5 to 0 eV": 0.41, "−0.3 to 0 eV": 0.73, "0 to 0.3 eV": 0.67, "0 to 1.5 eV": 0.83}, "shares_at_the_fermi_level_percent": {"La 5d": 54, "La 4f": 7, "Au 5d": 4, "Cu 3d": 2, "the rest": 32}, "states_at_the_fermi_level_per_eV_per_atom_of_its_element": {"La 5d": 1.07, "La 4f": 0.14, "Cu 3d": 0.071, "Au 5d": 0.058}}, "structure": {"cell": {"a": 7.581, "b": 9.258, "c": 16.062}, "sites": [["La", "8f", 0.25, 0.25, 0.25], ["La", "8g", 0.2475, 0, 0], ["Cu", "8i", 0, 0, 0.333], ["Au", "8i", 0, 0, 0.1731], ["Au", "16m", 0, 0.2385, 0.4134]], "relaxed_in": "r²SCAN", "starting_structure": "a calculated one from the Alexandria database"}, "ground_state": {"method": "r²SCAN", "program": "our DFT code", "energy_above_hull_meV_per_atom": 0, "magnetic_order": "none"}, "notes_on_the_results": {"notes": ["Within 1.5 eV of the Fermi level the density of states, per eV and atom and averaged over about 0.1 eV, is highest (1.23) at +1.10 eV. Within 1.5 eV of the Fermi level it is lowest (0.20) at −0.95 eV."]}, "run_times": {"this_property": ["Our DFT code, r²SCAN single point with density of states (12 atoms, 7×7×7 k-mesh, 12×12×12 k-mesh for the density of states): 73 s on 16 vCPUs (Intel Xeon)."]}}